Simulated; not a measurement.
{"formula": "CoFe2O4", "space_group": "Fd-3m", "property": "lattice thermal conductivity", "of": {"temperature_K": 600}, "method": {"name": "the phonons' Boltzmann equation with three-phonon, four-phonon and isotope scattering but none by spins, and wave-like tunnelling between branches, on forces from r²SCAN+U", "program": "The DFT code, phono3py 4.13 and FourPhonon 1.3, with our own scripts for the force constants", "known_error": "In our test of r²SCAN near 300 K on 44 crystals that are bonded in three dimensions, it lay typically 13% above single crystals' measured values and 50% above polycrystals', and one in ten was off by a factor of 2. None of those was a metal or a magnet, or held hydrogen."}, "notes": ["The crystal is taken as perfectly ordered, and any mixing of its elements on one kind of site, as in a solid solution, would usually lower the conductivity, and greatly if their masses differ widely.", "The conductivity is a mean over directions, for the perfect lattice as it is at 0 K, whether or not that survives to this temperature.", "The force constants were fitted to the forces in 44 randomly displaced supercells, with Born charges found by perturbation theory with PBEsol+U, on the crystal as relaxed in that, with a U of 3.32 eV on Co and 3.5 eV on Fe.", "The forces are those of the ferrimagnetic state that was calculated, at 0 K. Heat that the spins carry is left out, and so is their scattering of phonons. That scattering would lower the lattice's part, above all where the spins are disordered. In our test at 300 K, MnF₂, MnO and MnTe, and NiO and Fe₂O₃ with a U, came out at 0.7 to 1.4 times their measured conductivities, but Cr₂O₃ at 3.4 times.", "The strongest bonds set the cubic forces' share, which says little of a loosely held atom.", "The carriers' medians are weighted by the heat that each mode carries, and that of the free path needn't be the product of the other two. These medians follow whichever modes still carry the heat, so more scattering can raise them.", "Branches are counted from the lowest at each wavevector.", "The phonons' mesh has 729 wavevectors, and a listed mode's share of the heat is that of all its equivalent wavevectors together. The modes nearest Γ also stand for the longer waves that the mesh misses, so their shares, and those of the lowest frequencies, depend on the mesh.", "Tunnelling between branches is in the conductivity, and is left out of the shares of the heat and of the medians.", "The grains' walls are taken to scatter every phonon.", "The heat capacity and the diffusivity too are the vibrations' alone.", "Wavevectors q are in the reciprocal axes of the conventional cell.", "The remaining notes are on the crystal's structure and ground state.", "In our tests on oxides, the gap in r²SCAN with a U missed measured ones by 0.5 eV on average, and was about as often too wide as too narrow.", "r²SCAN+U can choose the wrong magnetic order, or give one to a crystal that really has none."], "caution": "The crystal's structure or ground state is in some doubt; see the notes after the results.", "values": {"conductivity_W_per_m_K": 9.8, "isotopically_pure_conductivity_W_per_m_K": 9.8, "conductivity_in_100_nm_grains_W_per_m_K": 5.7, "frequency_below_which_heat_is_carried_in_100_nm_grains_cm-1": {"50%": 91, "90%": 245}, "percent_of_heat_by_the_lowest_three_branches_in_100_nm_grains": 76, "lattice_thermal_diffusivity_mm2_per_s": 2.7, "isochoric_heat_capacity_MJ_per_m3_K": 3.58, "heat_carriers": {"median_free_path_nm": 67, "median_speed_km_per_s": 3.6, "median_lifetime_ps": 17, "percent_of_heat_capacity_that_carries_half_the_heat": 0.44}, "frequency_below_which_heat_is_carried_cm-1": {"50%": 61, "90%": 171}, "percent_of_heat_by_frequency_cm-1": {"0 to 50": 20, "50 to 100": 55, "100 to 150": 13, "150 to 200": 4, "200 to 250": 3, "250 to 300": 2, "over 300": 3}, "percent_of_heat_by_branch": {"1": 26, "2": 35, "3": 25, "4": 1, "5": 1, "6": 2, "7 to 42": 11}, "modes_that_carry_the_most_heat": [{"branch": 3, "at": "q = (1/9, 1/9, 1/9)", "equivalent_wavevectors": 8, "frequency_cm-1": 58, "speed_km_per_s": 7.6, "lifetime_ps": 34, "percent_of_heat": 11.4}, {"branch": 2, "at": "q = (2/9, 2/9, 0)", "equivalent_wavevectors": 12, "frequency_cm-1": 52, "speed_km_per_s": 4.1, "lifetime_ps": 41, "percent_of_heat": 4.8}, {"branch": 1, "at": "q = (1/9, 1/9, 1/9)", "equivalent_wavevectors": 8, "frequency_cm-1": 26, "speed_km_per_s": 3.4, "lifetime_ps": 65, "percent_of_heat": 4.5}, {"branch": 2, "at": "q = (1/9, 1/9, 1/9)", "equivalent_wavevectors": 8, "frequency_cm-1": 26, "speed_km_per_s": 3.4, "lifetime_ps": 65, "percent_of_heat": 4.5}, {"branch": 2, "at": "q = (2/9, 0, 0)", "equivalent_wavevectors": 6, "frequency_cm-1": 37, "speed_km_per_s": 4.0, "lifetime_ps": 64, "percent_of_heat": 4.4}, {"branch": 1, "at": "q = (2/9, 0, 0)", "equivalent_wavevectors": 6, "frequency_cm-1": 37, "speed_km_per_s": 4.0, "lifetime_ps": 64, "percent_of_heat": 4.4}, {"branch": 2, "at": "q = (1/3, 1/9, 1/9)", "equivalent_wavevectors": 24, "frequency_cm-1": 56, "speed_km_per_s": 3.6, "lifetime_ps": 25, "percent_of_heat": 4.1}, {"branch": 3, "at": "q = (1/3, 1/9, 1/9)", "equivalent_wavevectors": 24, "frequency_cm-1": 104, "speed_km_per_s": 6.7, "lifetime_ps": 7.2, "percent_of_heat": 4.0}], "heat_capacity_weighted_anharmonic_linewidth_percent_of_frequency": 3.9, "cubic_forces_at_classical_thermal_displacements_percent_of_harmonic": 23, "four_phonon_percent_of_heat_carrying_phonons_scattering": 9, "tunnelling_percent_of_conductivity": 7}, "structure": {"origin_choice": 2, "cell": {"a": 8.453}, "sites": [["Co", "8a", 0.125, 0.125, 0.125], ["Fe", "16d", 0.5, 0.5, 0.5], ["O", "32e", 0.2598, 0.2598, 0.2598]], "relaxed_in": "r²SCAN+U (U = 2.3 eV on Co and 2.5 eV on Fe)", "starting_structure": "a calculated one from the Materials Project"}, "ground_state": {"method": "r²SCAN+U", "program": "dft", "energy_above_hull_meV_per_atom": 11, "magnetic_order": "ferrimagnetic"}, "notes_on_the_results": {"notes": ["The conductivity would be 10% higher without four-phonon scattering, and unchanged in the relaxation-time approximation.", "Our own correction for the longest sound waves, which phono3py's mesh samples poorly, gives 16% of the conductivity.", "Tunnelling isn't calculated again for the mean values without four-phonon scattering, with one isotope of each element and in grains, but is held at 0.66 W/(m K).", "By the fitted force constants, the lowest optical mode at Γ is 127 cm⁻¹, with 91% of its kinetic energy on Fe; and the lowest mode of the waves that double the cell, at L, is 91 cm⁻¹, moving the atoms mostly across the wavevector, with 59% of its kinetic energy on Fe, 23% on O and 17% on Co.", "A separate calculation of its harmonic spectrum, by frozen waves, found no imaginary mode at its own wavevectors.", "The remaining notes are on the crystal's structure and ground state.", "The crystal lies 11 meV per atom above another structure of this formula, one from the Materials Project in space group Imma."]}, "run_times": {"this_property": ["Drawing of randomly displaced supercells: 1 s on 4 vCPUs (Intel Xeon).", "r²SCAN+U single point, 48 runs (spin-polarised): from 22 s (42 atoms, 12 k-points) to 92 s (70 atoms, 16 k-points) on 16 vCPUs (AMD EPYC), summing to 38 min.", "PBEsol+U single point, 6 runs (14 atoms, spin-polarised): from 7 s (4×4×4 k-mesh, light settings) to 17 s (8×8×8 k-mesh) on 4 vCPUs (Intel Xeon), summing to 70 s.", "PBEsol+U search for the lowest filling of the orbitals, 2 runs (14 atoms, 16 k-points, spin-polarised, light settings): 7 to 9 s each on 4 vCPUs (Intel Xeon).", "PBEsol+U relaxation (14 atoms, 5×5×5 k-mesh, spin-polarised, 5 steps): 15 s on 4 vCPUs (Intel Xeon).", "PBEsol+U single point with band energies, 2 runs (14 atoms, 7×7×7 k-mesh, spin-polarised): 14 s (bands at 2 k-points) and 20 s (bands at 48 k-points) on 4 vCPUs (Intel Xeon).", "PBEsol+U DFPT permittivity and Born charges with their ground state (14 atoms, 6×6×6 k-mesh, 8×8×8 k-mesh for the field's response in a reduced basis, spin-polarised): 1.9 min on 16 vCPUs (AMD EPYC).", "phono3py and FourPhonon, phonon Boltzmann transport with three-phonon scattering and randomly sampled four-phonon processes, after a fit of force constants to given forces (14 atoms, 729 three-phonon q-points): 99 s on 16 vCPUs (AMD EPYC).", "Together these used 11 vCPU-hours."]}}